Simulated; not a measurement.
{"formula": "Mg6SeS5", "space_group": "C2/m", "property": "lattice thermal conductivity", "of": {"temperature_K": 600}, "method": {"name": "the phonons' Boltzmann equation with three-phonon, four-phonon and isotope scattering, and wave-like tunnelling between branches, on forces from r²SCAN", "program": "The DFT code, phono3py 4.13 and FourPhonon 1.3, with our own scripts for the force constants", "known_error": "In our test of r²SCAN near 300 K on 7 crystals with such strongly damped phonons, it was typically a factor of 1.4 from the measured value, and mostly too low."}, "notes": ["Se and S are ordered here on sites with like surroundings, over which a real sample may mix them at random. The conductivity is the ordered model's. Scattering by disorder is left out, so the disordered alloy's may be several times lower, above all where it mixes unlike masses.", "The conductivity is a mean over directions, for the perfect lattice as it is at 0 K, whether or not that survives to this temperature.", "The force constants were fitted to the forces in 118 randomly displaced supercells, with Born charges found by perturbation theory with r²SCAN.", "The strongest bonds set the cubic forces' share, which says little of a loosely held atom.", "The carriers' medians are weighted by the heat that each mode carries, and that of the free path needn't be the product of the other two. These medians follow whichever modes still carry the heat, so more scattering can raise them.", "Branches are counted from the lowest at each wavevector.", "The phonons' mesh has 810 wavevectors, and a listed mode's share of the heat is that of all its equivalent wavevectors together. The modes nearest Γ also stand for the longer waves that the mesh misses, so their shares, and those of the lowest frequencies, depend on the mesh. The four-phonon rates are sampled at random, so the lifetime and share of a mode that is scattered mostly that way can be far off.", "Tunnelling between branches is in the conductivity, and is left out of the shares of the heat and of the medians.", "The grains' walls are taken to scatter every phonon. The values by axis within one grain have the bulk crystal's tunnelling.", "This cell is nearly made up of copies of a smaller one, whose branches it folds together, so tunnelling's share isn't settled. In our test, on structures that a learned potential relaxed and with its forces, practically pure MgO, Si and AlN in cells of 16 to 64 atoms got 11 to 25% less conductivity than in their own cells, and up to 22% of it counted as tunnelling, against under 1%.", "An element's sites are numbered in the order in which the structure lists them.", "Wavevectors q are in the reciprocal axes of the conventional cell.", "The remaining notes are on the crystal's structure and ground state.", "The gap in r²SCAN is typically 20 to 30% too narrow, by our tests."], "caution": "Some of these results are doubtful; see the notes after them.", "structure": {"cell": {"a": 6.43, "b": 11.138, "c": 6.428, "beta": 109.47}, "sites": [["Mg", "4i", 0.2568, 0, 0.7463], ["Mg", "8j", 0.245, 0.3293, 0.7475], ["Se", "2a", 0, 0, 0], ["S", "2d", 0, 0.5, 0.5], ["S", "4g", 0, 0.3336, 0], ["S", "4h", 0, 0.1667, 0.5]], "relaxed_in": "r²SCAN", "starting_structure": "a calculated one from the Alexandria database"}, "values": {"conductivity_W_per_m_K": 3.2, "conductivity_by_axis_W_per_m_K": {"a": 3.3, "b": 3.2, "c": 3.3}, "principal_conductivities_W_per_m_K": [3.1, 3.2, 3.4], "isotopically_pure_conductivity_W_per_m_K": 3.2, "conductivity_in_100_nm_grains_W_per_m_K": 2.4, "conductivity_by_axis_within_one_100_nm_grain_W_per_m_K": {"a": 2.4, "b": 2.3, "c": 2.5}, "frequency_below_which_heat_is_carried_in_100_nm_grains_cm-1": {"50%": 93, "90%": 251}, "percent_of_heat_by_the_lowest_three_branches_in_100_nm_grains": 66, "lattice_thermal_diffusivity_mm2_per_s": 1.4, "isochoric_heat_capacity_MJ_per_m3_K": 2.23, "heat_carriers": {"median_free_path_nm": 20, "median_speed_km_per_s": 3.9, "median_lifetime_ps": 4.4, "percent_of_heat_capacity_that_carries_half_the_heat": 0.45}, "frequency_below_which_heat_is_carried_cm-1": {"50%": 65, "90%": 209}, "percent_of_heat_by_frequency_cm-1": {"0 to 50": 36, "50 to 100": 33, "100 to 150": 11, "150 to 200": 8, "200 to 250": 4, "250 to 300": 3, "over 300": 4}, "percent_of_heat_by_branch": {"1": 17, "2": 39, "3": 21, "4": 1, "5": 1, "6": 2, "7 to 36": 20}, "modes_that_carry_the_most_heat": [{"branch": 2, "at": "q = (0, 1/5, 0)", "equivalent_wavevectors": 2, "frequency_cm-1": 26, "speed_km_per_s": 4.4, "lifetime_ps": 95, "percent_of_heat": 6.2}, {"branch": 2, "at": "q = (1/9, 0, −1/9)", "equivalent_wavevectors": 2, "frequency_cm-1": 30, "speed_km_per_s": 4.2, "lifetime_ps": 72, "percent_of_heat": 4.2}, {"branch": 1, "at": "q = (1/9, 0, −1/9)", "equivalent_wavevectors": 2, "frequency_cm-1": 30, "speed_km_per_s": 4.2, "lifetime_ps": 65, "percent_of_heat": 3.9}, {"branch": 2, "at": "q = (1/9, 1/5, 0)", "equivalent_wavevectors": 4, "frequency_cm-1": 37, "speed_km_per_s": 4.2, "lifetime_ps": 35, "percent_of_heat": 3.6}, {"branch": 3, "at": "q = (0, 0, 1/9)", "equivalent_wavevectors": 2, "frequency_cm-1": 44, "speed_km_per_s": 7.1, "lifetime_ps": 21, "percent_of_heat": 3.5}, {"branch": 3, "at": "q = (1/9, 0, 0)", "equivalent_wavevectors": 2, "frequency_cm-1": 44, "speed_km_per_s": 7.1, "lifetime_ps": 19, "percent_of_heat": 3.1}, {"branch": 2, "at": "q = (0, 1/5, 1/9)", "equivalent_wavevectors": 4, "frequency_cm-1": 37, "speed_km_per_s": 4.2, "lifetime_ps": 22, "percent_of_heat": 2.2}, {"branch": 2, "at": "q = (1/9, 1/5, 1/9)", "equivalent_wavevectors": 4, "frequency_cm-1": 50, "speed_km_per_s": 3.9, "lifetime_ps": 27, "percent_of_heat": 2.0}], "heat_capacity_weighted_anharmonic_linewidth_percent_of_frequency": 4.8, "that_linewidth_without_four_phonon_scattering_percent": 2.5, "cubic_forces_at_classical_thermal_displacements_percent_of_harmonic": 27, "four_phonon_percent_of_heat_carrying_phonons_scattering": 16, "tunnelling_percent_of_conductivity": null}, "ground_state": {"method": "r²SCAN", "program": "dft", "energy_above_hull_meV_per_atom": 9, "magnetic_order": "none"}, "notes_on_the_results": {"notes": ["The direction of the lowest principal value lies 32° from the normal to b and c.", "The conductivity would be 24% higher without four-phonon scattering, and 1% higher in the relaxation-time approximation.", "Our own correction for the longest sound waves, which phono3py's mesh samples poorly, gives 12% of the conductivity.", "Tunnelling isn't calculated again for the mean values without four-phonon scattering, with one isotope of each element and in grains, but is held at 0.68 W/(m K).", "By the fitted force constants, the lowest optical mode at Γ is 135 cm⁻¹, with 58% of its kinetic energy on Se, 29% on Mg (18% on Mg1 and 11% on Mg2) and 13% on S; and the lowest mode of the waves that double the cell, at q = (0, 0, 1/2), is 97 cm⁻¹, moving the atoms mostly along b, with 51% of its kinetic energy on Se, 25% on Mg (18% on Mg2) and 24% on S (24% on S2).", "At 600 K its phonons are strongly damped. Heat then also shifts their frequencies, which is left out, and can change the value by a third or more.", "A separate calculation of its harmonic spectrum, by frozen waves, found no imaginary mode at its own wavevectors."]}, "run_times": {"this_property": ["Drawing of randomly displaced supercells: 2 s on 4 vCPUs (AMD EPYC).", "r²SCAN single point, 116 runs: from 6 s (36 atoms, 12 k-points) to 24 s (60 atoms, 12 k-points) on 16 vCPUs, summing to 24 min.", "r²SCAN single point, 6 runs (36 atoms, 9 k-points): 23 to 33 s each on 4 vCPUs (AMD EPYC), summing to 3.0 min.", "r²SCAN DFPT permittivity and Born charges with their ground state (12 atoms, 36 k-points, further k-points of its own for the field's response): 26 s on 16 vCPUs (AMD EPYC).", "phono3py and FourPhonon, phonon Boltzmann transport with three-phonon scattering and randomly sampled four-phonon processes, after a fit of force constants to given forces (12 atoms, 810 three-phonon q-points): 4.8 min on 16 vCPUs (AMD EPYC).", "Together these used 8.0 vCPU-hours."]}}